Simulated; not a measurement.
{"step": "CH3C(C)NC* → CH2C(C)NC* + H*", "face": "CoSi(100)", "about": "Part of a network of reactions for the thermal atomic layer deposition of CoSi on itself. The slab was cut from the crystal at rev-vdW-DF2's lattice (a = 4.419 Å), and is 7.5 Å thick, with its lowest 50% of atoms held and Co and Si outermost. In rev-vdW-DF2 it had the lowest surface energy, by only 1 to 3%, of 29 endings of 6 low-index faces that aren't polar, each in its smallest cell, at chemical potentials midway between those of the film's equilibria with its two neighbouring solids. In rev-vdW-DF2's tests of this slab with Cl, CO and an adatom, a finer k-mesh than the energies' moved an energy of adsorption by up to 0.008 eV (0.5%), a wider cell (where the site was the same) by 0.005 eV (0.3%), and more held layers by 0.01 eV (0.7%), where the percentages are of those energies' mean size. The clean slab has no moment in rev-vdW-DF2, but r²SCAN+rVV10 has a magnetic state that is 20 meV an atom lower, which isn't used.", "method": "Plane-wave PAW DFT in our DFT code. rev-vdW-DF2 made the structures and vibrations, from starts that learned potentials proposed, and r²SCAN+rVV10, optB88-vdW and RPBE are single points on those structures. optB88-vdW is close kin to rev-vdW-DF2, so their agreement shows little, and RPBE has no dispersion, so it binds large fragments too weakly. A star marks what is adsorbed. Each fragment is alone in its cell on a clean face, where a film that grows is crowded and rough. Energies are electronic, with no zero-point energy unless they say so. The slab is Co48Si48, with its lowest 48 atoms held, in a cell of 1.17 nm² by 25 Å, with a dipole correction. Its k-mesh is 2×2 shifted for structures and 3×3 for energies, which are extrapolated from a Gaussian smearing of 0.2 eV. Each energy had a search for lower electronic states. rev-vdW-DF2's also tested for a magnet, and the other methods have spin only where it found one. Wavenumbers are with the slab held still, so by the reduced mass the stretch of a bond to one of its atoms is too low, by up to about half where that atom is much the lighter. Reactants and products are each at their lowest found, and apart, from runs that aren't among those timed here. Atoms count as bonded within 1.22 times the sum of their covalent radii plus 0.1 Å, and hollows of different stacking aren't told apart.", "search": "The learned potential PET-MAD began 18 scans and 40 guesses with the bonds half made, and refined the lowest, which it also tried at 24 other places. Another learned potential climbed from 32 copies of the lowest tops. DFT tried 2 of the lowest paths, and a lower one may exist. Moves between sites and conformers are taken to be faster than the step. One calculator jumped between all these structures, which is the likely cause of any warning on its trajectory's energy.", "known_errors": ["Against 15 barriers of small molecules on Ru, Rh, Ir and NiAl, derived from measurements (three are those of functionals that match molecular beams, one of them RPBE), the mean absolute error was 0.41 eV (46% of the mean size) in rev-vdW-DF2, 0.50 (55%) in r²SCAN+rVV10, 0.35 (39%) in optB88-vdW and 0.16 (18%) in RPBE. On average rev-vdW-DF2 put the 7 from the gas 0.56 eV (77%) too low, the 5 splittings on the surface 0.29 eV (31%) too low and the 3 recombinations 0.28 eV (22%) too high. In rev-vdW-DF2, 29 differences between them of over 0.2 eV (0.87 on average) were 58% off, and 86% had the right sign. So rev-vdW-DF2 missed our pass mark (0.2 eV and 25%, with differences under 50% off and 85% right in sign). RPBE met it. Trends between faces are barely tested. No measured case had a halogen, a precursor or a large ligand, or was on Mo or a silicide.", "A random 162 steps were searched again on PET-MAD alone, about three times as hard and from another seed. In rev-vdW-DF2 its top was over 0.1 eV lower (about 14% of a typical barrier) in 24, and that much higher in 11. Only 10 of the lower ones were converged saddles that lead to the products, and those were at most 0.5 eV lower.", "As a test of the program alone, VASP made r²SCAN+rVV10 single points on the same structures for 1099 steps of smaller fragments without spin. Its barriers differed from our DFT code's by a mean 0.004 eV (0.6% of their mean size), and by at most 0.03."], "outcome": "The top is a saddle that was converged on DFT's forces, with a negative curvature along its mode. DFT relaxations from its two sides gave the structures before and after it. Those could stop at 0.05 eV/Å, so either may be a shelf and no true minimum.", "top_above_the_reactants_eV": {"rev-vdW-DF2": 0.68, "r²SCAN+rVV10": 0.57, "optB88-vdW": 0.76, "RPBE": 0.95, "range": "0.38 eV, 51% of their mean size (0.19 eV without RPBE)"}, "reaction_energy_eV": {"rev-vdW-DF2": 0.3, "r²SCAN+rVV10": 0.18, "optB88-vdW": 0.32, "RPBE": 0.54, "range": "0.36 eV, 107% of their mean size (0.14 eV without RPBE)", "signs": "agree"}, "rates": {"about": "By transition-state theory, at kT/h over the highest in free energy of the top and the two sides, with no tunnelling, diffusion or count of equivalent paths. Where two fragments meet, a constant is per site, and is to be multiplied by both coverages. The adsorbate's atoms vibrate harmonically on a rigid slab, with imaginary modes and those under 50 cm⁻¹ raised to that, which understates the entropy of what is loosely bound.", "°C": [200, 300, 400], "forward": {"rev-vdW-DF2_zero_point_change_to_the_top_eV": -0.14, "rev-vdW-DF2_prefactor_over_the_top_at_300_°C_per_s": "2.2e+12", "log10_rate_constant_per_s": {"rev-vdW-DF2": [6.5, 7.6, 8.3], "r²SCAN+rVV10": [7.7, 8.6, 9.2], "optB88-vdW": [5.7, 6.9, 7.8], "RPBE": [3.7, 5.2, 6.3], "range": [4.0, 3.4, 2.9], "range_without_RPBE": [2.0, 1.7, 1.4]}}, "backward": {"rev-vdW-DF2_zero_point_change_to_the_top_eV": -0.01, "rev-vdW-DF2_prefactor_over_the_top_at_300_°C_per_s": "9.1e+12", "log10_rate_constant_per_s": {"rev-vdW-DF2": [8.9, 9.6, 10.2], "r²SCAN+rVV10": [8.9, 9.6, 10.2], "optB88-vdW": [8.3, 9.2, 9.8], "RPBE": [8.7, 9.5, 10.0], "range": [0.6, 0.4, 0.4], "range_without_RPBE": [0.6, 0.4, 0.4]}}}, "in_rev-vdW-DF2": {"apart": {"CH3C(C)NC*": "C to 1 Co (×2); C to 2 Co and 1 Si", "CH2C(C)NC*": "C to 1 Co (×2); C to 2 Co and 2 Si", "H*": "H to 1 Co and 1 Si"}, "along_the_path": {"before": {"eV_against_the_top_on_the_structures_mesh": -0.16, "parting_C5–H6_Å": 1.18, "bonded": "C to 1 Co (×2); C to 2 Co and 2 Si; H to 1 Co"}, "top": {"eV_against_the_top_on_the_structures_mesh": 0.0, "parting_C5–H6_Å": 1.56, "bonded": "C to 1 Co (×2); C to 2 Co and 2 Si; H to 1 Co"}, "after": {"eV_against_the_top_on_the_structures_mesh": -0.2, "parting_C5–H6_Å": 2.25, "bonded": "C to 1 Co (×2); C to 2 Co and 2 Si; H to 1 Co and 1 Si"}}, "at_the_top": {"bonds_to_the_slab_Å": {"C1–Co(s)": [1.77], "C4–Si(s)": [1.82, 1.95], "C4–Co(s)": [2.16, 2.21], "C5–Co(s)": [2.15], "H6–Co(s)": [1.53]}, "own_bonds_Å": {"C1–N2": 1.24, "N2–C3": 1.41, "C3–C4": 1.45, "C3–C5": 1.44, "C5–H7": 1.09, "C5–H8": 1.09}, "bader_charge_e": -1.92, "bader_charges_e": {"C1": 0.5, "N2": -1.27, "C3": 0.35, "C4": -1.47, "C5": -0.09, "H6": -0.07, "H7": 0.07, "H8": 0.06}, "work_function_eV": {"clean": 4.79, "with_it": 4.62}, "d_band_centre_of_the_bonded_atoms_when_clean_eV": -1.12, "largest_move_of_a_slab_atom_Å": 0.35, "wavenumbers_cm-1": "768i 164 206 267 311 358 369 401 425 462 544 595 690 829 895 1038 1089 1189 1272 1411 1654 1863 3004 3084", "structure_Å": "C1 0.00 0.00 1.50; N2 1.00 -0.33 2.15; C3 2.15 -0.93 1.60; C4 2.89 -0.18 0.59; C5 2.53 -2.22 2.11; H6 2.09 -3.58 1.46; H7 2.00 -2.50 3.02; H8 3.61 -2.43 2.13; Co(s) -1.04 0.22 0.09; Co(s) 1.37 -0.41 -0.93; Si(s) 3.50 -1.38 -0.82; Si(s) 2.86 1.58 0.13; Co(s) 4.99 0.21 0.01; Co(s) 1.88 -2.82 0.15"}}, "run_times": ["a search for a fragment's poses with the learned potential PET-MAD (104 atoms): 747 s on 16 vCPUs (AMD EPYC).", "a search for a step's saddles with the learned potential PET-MAD (104 atoms): 548 s on 16 vCPUs (AMD EPYC).", "rev-vdW-DF2 search for a saddle and its ends in our DFT code, with the learned potential PET-MAD choosing the steps (104 atoms): 530 s on 16 vCPUs (AMD EPYC).", "rev-vdW-DF2 relaxation of a slab in our DFT code (96 atoms): 26 s on 16 vCPUs (AMD EPYC).", "rev-vdW-DF2 single point on a slab in our DFT code, with a search for lower electronic states, 3 runs (96 to 104 atoms): 18 to 601 s each on 16 vCPUs (AMD EPYC).", "r²SCAN+rVV10 single point on a slab in our DFT code, with a search for lower electronic states, 2 runs (96 to 104 atoms): 173 to 304 s each on 16 vCPUs (AMD EPYC, Intel Xeon).", "optB88-vdW single point on a slab in our DFT code, with a search for lower electronic states, 2 runs (96 to 104 atoms): 42 to 63 s each on 16 vCPUs (AMD EPYC).", "RPBE single point on a slab in our DFT code, with a search for lower electronic states, 2 runs (96 to 104 atoms): 36 to 43 s each on 16 vCPUs (AMD EPYC).", "searches for saddles and their ends with a learned potential, and not DFT (104 atoms): 8 s on one shared H100.", "rev-vdW-DF2 force constants of an adsorbate by finite differences in our DFT code, 2 runs (104 atoms): 335 to 383 s each on 16 vCPUs (AMD EPYC)."]}